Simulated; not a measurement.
{"formula": "Hf3TiN4", "space_group": "Pm-3m", "property": "a calculation that gave no result", "of": {"calculation": "the phonons' Boltzmann equation", "settings": {"functional": "r2SCAN", "temperature": 300, "grain": 100}}, "method": {"name": "the phonons' Boltzmann equation, for the crystal as relaxed in r²SCAN", "program": "dft"}, "notes": ["Those differ slightly, which adds to the error of any difference between the runs, and can by itself fail a check."], "caution": "The crystal's structure or ground state is in some doubt; see the notes after the results.", "structure": {"cell": {"a": 4.469}, "sites": [["Hf", "3c", 0, 0.5, 0.5], ["Ti", "1a", 0, 0, 0], ["N", "1b", 0.5, 0.5, 0.5], ["N", "3d", 0.5, 0, 0]], "relaxed_in": "r²SCAN", "starting_structure": "an ordered model of a disordered alloy, made by putting other elements into a structure from the Materials Project or the Crystallography Open Database and relaxing it with the learned potential PET-OMat"}, "ground_state": {"method": "r²SCAN", "program": "dft", "energy_above_hull_meV_per_atom": 42, "magnetic_order": "antiferromagnetic"}, "notes_on_the_results": {"notes": ["The conductivity isn't settled, since in 2 of the first 2 pairs of displaced supercells the electrons settled with other magnetic moments than the crystal's at rest. The supercells have other k-points and another smearing than the ground state, which can change a metal's moments too.", "The remaining notes are on the crystal's structure and ground state.", "Only some starts reach its moments, and DFT often gives such a metal moments that the real one lacks, so this one's may not be real.", "Relaxing the crystal in its magnetic order failed or led to another order, so its structure is not its own minimum."]}, "run_times": {"this_calculation": ["Drawing of randomly displaced supercells: 1 s on 4 vCPUs (AMD EPYC).", "r²SCAN single point (80 atoms, 3×3×3 k-mesh, spin-polarised): 5.0 min on 16 vCPUs (AMD EPYC).", "r²SCAN single point, with its SCF unconverged, 3 runs (spin-polarised): from 32 min (48 atoms, 48 k-points) to 77 min (80 atoms, 3×3×3 k-mesh) on 16 vCPUs (AMD EPYC), summing to 2.3 h.", "r²SCAN single point, 3 runs (spin-polarised): from 26 min (48 atoms, 48 k-points) to 53 min (80 atoms, 3×3×3 k-mesh) on 32 vCPUs, summing to 1.9 h.", "Together these used 100 vCPU-hours."]}}